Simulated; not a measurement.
{"step": "CH3OH* → CH3* + OH*", "covered_by": "F*, 12 in the cell, or 10.7 a nm²", "face": "Mo(110)", "about": "Part of a network of reactions for the thermal atomic layer deposition of Mo on itself. The slab was cut from the crystal at rev-vdW-DF2's lattice (a = 3.149 Å), and is 6.7 Å thick, with its lowest 50% of atoms held. In rev-vdW-DF2's tests of this slab with Cl, CO and an adatom, a finer k-mesh than the energies' moved an energy of adsorption by up to 0.03 eV (1.5%), a wider cell (where the site was the same) by 0.02 eV (0.8%), and more held layers by 0.02 eV (0.9%), where the percentages are of those energies' mean size. ", "method": "Plane-wave PAW DFT in our DFT code. rev-vdW-DF2 made the structures and vibrations, from starts that learned potentials proposed, and r²SCAN+rVV10, optB88-vdW and RPBE are single points on those structures. optB88-vdW is close kin to rev-vdW-DF2, so their agreement shows little. RPBE has no dispersion, so it binds large fragments too weakly, to the slab and to each other. A star marks what is adsorbed. Energies are electronic, with no zero-point energy unless they say so. PET-MAD ran with D3 dispersion. The slab is Mo64, with its lowest 32 atoms held, in a cell of 1.12 nm² by 22.5 Å, with a dipole correction. Its k-mesh is 2×2 shifted for structures and 3×3 for energies, which are extrapolated from a Gaussian smearing of 0.2 eV. Each energy had a search for lower electronic states. rev-vdW-DF2's also tested for a magnet, and the other methods have spin only where it found one. In a bond or a structure the slab's atoms are marked (s) and the layer's (l), and z is from the slab's highest atom under the layer alone. Atoms count as bonded within 1.22 times the sum of their covalent radii plus 0.1 Å, and hollows of different stacking aren't told apart. Wavenumbers are with the slab held still, so by the reduced mass the stretch of a bond to one of its atoms is too low, by up to about half where that atom is much the lighter. The layer is held still too, so the stretch of a heavy atom's bond to one of its light atoms can be several times too low. The layer's copies are spectators, and whatever the equation names is added to them. Every structure has that same count, which stay whole on the slab but are arranged anew, and its energy is taken against the layer alone, as its own search arranged it, which needn't be the lowest way. What is added can squeeze the spectators into the rest of a small cell, which can cost more than on a wide face at this coverage. Only a metal atom that is added, bare or in a complex, may bond to spectators, and not if one of its ligands is their like. Any other bond to one counts as another species, and so as another step. Whether such a layer would form, or last at a process's temperature, isn't tested here. Each reactant and product is at its lowest found, in a cell of its own with the whole layer.", "the_layer_alone_in_rev-vdW-DF2": {"copies_by_their_bonds": {"F to 3 Mo": 8, "F to 2 Mo": 4}}, "search": "The learned potential PET-MAD began 18 scans and 40 guesses with the bonds half made, tried tops in 96 further arrangements of the spectators, and refined the lowest. DFT tried 3 of its lowest paths, and a lower one may exist. Moves between sites, of the spectators too, are taken to be faster than the step.", "known_errors": ["Against 15 barriers of small molecules on Ru, Rh, Ir and NiAl, derived from measurements (three are those of functionals that match molecular beams, one of them RPBE), the mean absolute error was 0.41 eV (46% of the mean size) in rev-vdW-DF2, 0.50 (55%) in r²SCAN+rVV10, 0.35 (39%) in optB88-vdW and 0.16 (18%) in RPBE. On average rev-vdW-DF2 put the 7 from the gas 0.56 eV (77%) too low, the 5 splittings on the surface 0.29 eV (31%) too low and the 3 recombinations 0.28 eV (22%) too high. In rev-vdW-DF2, 29 differences between them of over 0.2 eV (0.87 on average) were 58% off, and 86% had the right sign. So rev-vdW-DF2 missed our pass mark (0.2 eV and 25%, with differences under 50% off and 85% right in sign). RPBE met it. Trends between faces are barely tested. No measured case had a halogen, a precursor or a large ligand, or was on Mo or a silicide.", "That check is of clean faces. Among spectators only two values were checked, water's binding among O on Ru and CO's barrier to burning among O on Rh (with 0.44 of a layer, against the measured 0.5), and the mean absolute error was 0.18 eV (20% of the mean size) in rev-vdW-DF2, 0.33 (37%) in r²SCAN+rVV10, 0.18 (21%) in optB88-vdW and 0.27 (30%) in RPBE. These are too few for a pass.", "A lower arrangement may exist. A fragment that is no step's reactant has seldom had such a start.", "Of 161 random states and tops on covered faces, a search twice as long from another seed found one lower by over 0.1 eV for 29 (18%), by 1.12 eV at most, and only a higher one for 25. It found one for 1 of the 2 that had none.", "In 14 random cases with no spin in the narrower cells, VASP's r²SCAN+rVV10 gave the saddles' heights over their two ends within 0.008 eV of this program's on average (1.0% of their mean size), and 0.04 eV at worst."], "outcome": "The top is a saddle that was converged on DFT's forces, with a negative curvature along its mode. DFT relaxations from its two sides gave the structures before and after it. Those could stop at 0.05 eV/Å, so either may be a shelf and no true minimum.", "top_above_the_reactants_eV": {"covered": {"r²SCAN+rVV10": 1.07, "optB88-vdW": 1.2, "RPBE": 1.26}, "clean": {"rev-vdW-DF2": 1.03, "r²SCAN+rVV10": 1.15, "optB88-vdW": 1.02, "RPBE": 1.25}}, "top_above_the_free_molecule_eV": {"covered": {"r²SCAN+rVV10": -0.24, "optB88-vdW": 0.11, "RPBE": 1.27, "signs": "differ"}, "clean": {"rev-vdW-DF2": 0.19, "r²SCAN+rVV10": 0.19, "optB88-vdW": 0.15, "RPBE": 0.98}}, "top_above_the_products_eV": {"covered": {"rev-vdW-DF2": 2.61, "r²SCAN+rVV10": 2.54, "optB88-vdW": 2.48, "RPBE": 2.59, "range": "0.13 eV, 5% of their mean size (0.13 eV without RPBE)"}, "clean": {"rev-vdW-DF2": 2.99, "r²SCAN+rVV10": 3.33, "optB88-vdW": 2.93, "RPBE": 2.82}}, "reaction_energy_eV": {"covered": {"rev-vdW-DF2": -1.37, "r²SCAN+rVV10": -1.48, "optB88-vdW": -1.29, "RPBE": -1.34, "range": "0.19 eV, 14% of their mean size (0.19 eV without RPBE)", "signs": "agree"}, "clean": {"rev-vdW-DF2": -1.97, "r²SCAN+rVV10": -2.18, "optB88-vdW": -1.91, "RPBE": -1.57}}, "rise_of_the_top_from_the_clean_face_eV": {"r²SCAN+rVV10": -0.42, "optB88-vdW": -0.04, "RPBE": 0.29, "signs": "differ, but only by RPBE's"}, "rates": {"about": "By transition-state theory, at kT/h over the highest in free energy of the top and the two sides, with no tunnelling, diffusion or count of equivalent paths. Where two fragments meet, a constant is per site, and is to be multiplied by both coverages. The adsorbate's atoms vibrate harmonically on a rigid slab, with imaginary modes and those under 50 cm⁻¹ raised to that, which understates the entropy of what is loosely bound. They leave out the layer's own vibrations and the entropy of its arrangements.", "°C": [200, 300, 400], "forward": {"rev-vdW-DF2_zero_point_change_to_the_top_eV": -0.18, "rev-vdW-DF2_prefactor_over_the_top_at_300_°C_per_s": "7.9e+13", "log10_rate_constant_per_s": {"rev-vdW-DF2": [2.5, 4.6, 6.1], "r²SCAN+rVV10": [4.3, 6.1, 7.4], "optB88-vdW": [2.9, 4.9, 6.4], "RPBE": [2.3, 4.4, 5.9], "range": [2.0, 1.7, 1.5], "range_without_RPBE": [1.8, 1.5, 1.3]}}, "backward": {"rev-vdW-DF2_zero_point_change_to_the_top_eV": -0.03, "rev-vdW-DF2_prefactor_over_the_top_at_300_°C_per_s": "2.9e+14", "log10_rate_constant_per_s": {"rev-vdW-DF2": [-13.1, -8.2, -4.7], "r²SCAN+rVV10": [-12.3, -7.6, -4.2], "optB88-vdW": [-11.7, -7.1, -3.8], "RPBE": [-12.9, -8.0, -4.6], "range": [1.4, 1.1, 0.9], "range_without_RPBE": [1.4, 1.1, 0.9]}}, "from_the_gas": {"about": "Of an ideal gas that is trapped at every collision, and then either leaves or takes this step, on 15 sites a nm². It assumes a free way to where the path begins, which may be a ready hole in the layer, so the real chance may be orders of magnitude lower.", "collisions_per_site_and_s_at_10_Pa": [14000.0, 13000.0, 12000.0], "log10_chance_per_collision_if_the_way_in_is_free": {"rev-vdW-DF2": [-4.6, -4.2, -3.9], "r²SCAN+rVV10": [-0.2, -0.4, -0.6], "optB88-vdW": [-3.5, -3.3, -3.1], "RPBE": [-15.8, -13.4, -11.7], "range": [15.6, 13.0, 11.1], "range_without_RPBE": [4.4, 3.8, 3.3]}}}, "in_rev-vdW-DF2": {"apart": {"CH3OH*": "O to 2 Mo", "CH3*": "C to 3 Mo", "OH*": "O to 3 Mo"}, "along_the_path": {"before": {"eV_against_the_top_on_the_structures_mesh": -1.08, "parting_C1–O5_Å": 1.46, "bonded": "O to 2 Mo"}, "top": {"eV_against_the_top_on_the_structures_mesh": 0.0, "parting_C1–O5_Å": 2.24, "bonded": "O to 2 Mo"}, "after": {"eV_against_the_top_on_the_structures_mesh": -2.16, "parting_C1–O5_Å": 3.24, "bonded": "C to 2 Mo; O to 3 Mo"}}, "at_the_top": {"bonds_to_the_slab_Å": {"O5–Mo(s)": [2.1, 2.15]}, "own_bonds_Å": {"C1–H2": 1.09, "C1–H3": 1.09, "C1–H4": 1.09, "O5–H6": 0.99}, "bader_charge_e": -0.27, "bader_charges_e": {"C1": -0.0, "H2": 0.07, "H3": 0.07, "H4": 0.07, "O5": -1.08, "H6": 0.6}, "work_function_eV": {"the_layer_alone": 5.59, "with_it": 5.06}, "moment_of_the_cell_μB": 0.62, "wavenumbers_cm-1": "258i 32i 64 85 201 323 406 491 511 790 832 869 1360 1361 3024 3200 3204 3397", "to_the_nearest_spectators_Å": ["H6–F(l) 1.82", "O5–F(l) 2.72", "O5–F(l) 2.84"], "structure_Å": "C1 0.00 0.00 3.50; H2 0.87 -0.42 4.01; H3 -0.99 -0.42 3.68; H4 0.08 0.99 3.06; O5 0.34 -1.19 1.63; H6 0.53 -2.05 2.07; Mo(s) 1.63 -1.01 -0.08; Mo(s) -1.02 -1.00 0.04; F(l) 1.19 -3.71 1.72; F(l) 3.00 -1.70 1.36; F(l) -2.42 -1.85 1.48"}}, "doubts": ["The barrier to getting through the layer from the gas has no estimate here, and may be what limits this step."], "run_times": ["a search for a fragment's layers with the learned potential PET-MAD (90 atoms): 5,253 s on 16 vCPUs (AMD EPYC).", "anneals by molecular dynamics, and relaxations with a learned potential, and not DFT (76 atoms): 202 s on one shared H100.", "relaxations with a learned potential, and not DFT (76 atoms): 2 s on one shared H100.", "rev-vdW-DF2 relaxation of a slab in our DFT code, 5 runs (76 atoms): 44 to 123 s each on 16 vCPUs (AMD EPYC, Intel Xeon).", "rev-vdW-DF2 single point on a slab in our DFT code, with a search for lower electronic states, 4 runs (76 to 82 atoms): 23 to 1,420 s each on 16 vCPUs (AMD EPYC, Intel Xeon).", "a search for a fragment's poses with the learned potential PET-MAD (70 atoms): 112 s on 16 vCPUs (AMD EPYC).", "a search for a step's saddles with the learned potential PET-MAD, 2 runs (70 to 82 atoms): 973 to 1,770 s each on 16 vCPUs (AMD EPYC, Intel Xeon).", "a search for a fragment's poses among spectators with the learned potential PET-MAD (82 atoms): 418 s on 16 vCPUs (Intel Xeon).", "rev-vdW-DF2 search for a saddle and its ends in our DFT code, with the learned potential PET-MAD choosing the steps, 2 runs (82 atoms): 1,729 to 1,867 s each on 16 vCPUs (AMD EPYC, Intel Xeon).", "r²SCAN+rVV10 single point on a slab in our DFT code, with a search for lower electronic states, 3 runs (76 to 82 atoms): 183 to 326 s each on 16 vCPUs (AMD EPYC, Intel Xeon).", "optB88-vdW single point on a slab in our DFT code, with a search for lower electronic states, 3 runs (76 to 82 atoms): 45 to 540 s each on 16 vCPUs (AMD EPYC, Intel Xeon).", "RPBE single point on a slab in our DFT code, with a search for lower electronic states, 3 runs (76 to 82 atoms): 31 to 417 s each on 16 vCPUs (AMD EPYC, Intel Xeon).", "rev-vdW-DF2 force constants of an adsorbate by finite differences in our DFT code, 2 runs (82 atoms): 495 to 2,240 s each on 16 vCPUs (AMD EPYC)."]}